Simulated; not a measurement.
{"formula": "AsO2", "space_group": "Pc", "property": "electric field gradients and quadrupole couplings", "method": {"name": "r²SCAN+rVV10", "program": "dft", "known_error": "In our tests on 74 crystals, 83 quadrupole couplings of various elements lay typically 10% from the measured ones, and within 25% four times in five, though small ones can be far off."}, "notes": ["The gradients are for atoms at rest. Vzz is the tensor's principal value of largest size. A coupling is the size of eQVzz/h, for the isotope's tabulated quadrupole moment Q (Stone, IAEA, INDC(NDS)-0833, 2021). A site's number counts its element's sites in the structure's order.", "The remaining notes are on the crystal's structure and ground state.", "The gap in r²SCAN+rVV10 is typically 20 to 30% too narrow, by our tests."], "values": {"sites": {"As1": {"Vzz_1e21_V_per_m2": -11.4, "asymmetry": 0.16, "Vzz_axis": "towards a neighbouring O", "isotope": "75As", "quadrupole_coupling_size_MHz": 86.0, "highest_NQR_line_MHz": 43.2}, "As2": {"Vzz_1e21_V_per_m2": -26.0, "asymmetry": 0.07, "Vzz_axis": "at 50° to its shortest bond (to O)", "isotope": "75As", "quadrupole_coupling_size_MHz": 196, "highest_NQR_line_MHz": 97.9}, "O1": {"Vzz_1e21_V_per_m2": 14.8, "asymmetry": 0.24, "isotope": "17O", "quadrupole_coupling_size_MHz": 9.19, "highest_NQR_line_MHz": 2.72}, "O2": {"Vzz_1e21_V_per_m2": 15.2, "asymmetry": 0.53, "isotope": "17O", "quadrupole_coupling_size_MHz": 9.41, "highest_NQR_line_MHz": 2.69}, "O3": {"Vzz_1e21_V_per_m2": 15.2, "asymmetry": 0.54, "isotope": "17O", "quadrupole_coupling_size_MHz": 9.41, "highest_NQR_line_MHz": 2.69}, "O4": {"Vzz_1e21_V_per_m2": 14.6, "asymmetry": 0.29, "isotope": "17O", "quadrupole_coupling_size_MHz": 9.03, "highest_NQR_line_MHz": 2.67}}}, "structure": {"cell": {"a": 4.765, "b": 4.883, "c": 8.23, "beta": 119.64}, "sites": [["As", "2a", 0, 0.0832, 0], ["As", "2a", 0.4096, 0.3477, 0.4203], ["O", "2a", 0.0105, 0.3016, 0.8523], ["O", "2a", 0.066, 0.2445, 0.2018], ["O", "2a", 0.2512, 0.1987, 0.5599], ["O", "2a", 0.6165, 0.0284, 0.4163]], "relaxed_in": "r²SCAN+rVV10", "starting_structure": "a calculated one from the Alexandria database"}, "ground_state": {"method": "r²SCAN+rVV10", "program": "dft", "energy_above_hull_meV_per_atom": 50, "magnetic_order": "none"}, "notes_on_the_results": {"notes": ["By Löwdin's projections, As1's p orbital along the axis of Vzz holds 0.65 electrons, and the two across it 0.66 each on average; As2's p orbital along the axis of Vzz holds 0.89 electrons, and the two across it 0.54 each on average. These counts move charge from anions to cations, so they compare only between sites with like neighbours, and to about 0.03 electron. In our tests such counts followed large changes of a gradient, but not always those of about 10%.", "The remaining notes are on the crystal's structure and ground state.", "The crystal lies 50 meV per atom above another structure of this formula, a measured one (COD 9007637) in space group Pnma."]}, "run_times": {"this_property": ["r²SCAN+rVV10 single point with electric field gradients (12 atoms, 252 k-points): 8 s on 16 vCPUs (AMD EPYC).", "r²SCAN+rVV10 single point (12 atoms, 252 k-points): 12 s on 16 vCPUs (AMD EPYC).", "Together these used 5.3 vCPU-minutes."]}}